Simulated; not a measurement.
{"reaction": "[Ge(OH)₄] + C₂H₄O₂ ⇌ [Ge(C₂H₃O₂)(OH)₃(H₂O)]", "what": "Exchange of hydroxide, oxide or water for C₂H₄O₂, to give Ge(IV) with 1 × acetate, at a net charge of 0", "ligand": {"name": "acetate", "as_a_neutral_molecule": "C₂H₄O₂", "SMILES_without_its_movable_protons,_and_with_its_donors_numbered": "[O-:1]C(C)=[O:2]"}, "about": "An equilibrium in water at 25 °C and infinite dilution, of the sort that decides what wet etches, cleans and polishes dissolve and keep in solution. A complex here has one central atom, and is given in its lowest form found, with whatever number of bound waters that has. Ions and ligands are crossed to fill series, so many of these species would really precipitate, polymerise or react further, or form too slowly to be seen, and none of that is considered.", "series": ["Exchange of hydroxide, oxide or water for C₂H₄O₂, to give M(IV) with 1 × acetate, at a net charge of 0", "Exchange of hydroxide, oxide or water for L, with a charge of 0, to give Ge(IV) with 1 × L, at a net charge of 0", "Exchange of hydroxide, oxide or water for C₂H₄O₂, to give Ge(IV) with n × acetate, at a net charge of 0", "Exchange of hydroxide, oxide or water for C₂H₄O₂, to give Ge(IV) with 1 × acetate, at a net charge of q"], "method": {"solvent": "There are two models of the water, both inside a continuum. The fuller one gives each solute 12 explicit outer waters, beyond any that are bound to its centre. The other has no outer waters. The continuum has no hydrogen bonds, and hydrates small or highly charged ions too weakly, so without outer waters a reaction that neutralises charge is often too favourable by many powers of ten.", "structures": "The learned potential OrbMol-v2, with a cheap continuum and corrections from DFT, searched the number of bound waters, the donors, the protons' places, the shape and the conformation. The lowest forms were then relaxed in B3LYP-D4 by PySCF, in C-PCM water with SMD's radii, with def2-SVP on H to F, def2-TZVP on heavier atoms (less the main groups' f functions), and diffuse functions on N, chalcogens and halogens. They were ranked by their free energy in ωB97M-V, the main method, less 8 kJ/mol for each bound water, which is our estimate of its gain from outer waters. The lowest was given outer waters, as were any close second and any likely form with one or two more bound waters, which may last only among outer ones. The lowest of those was then taken, by that method and the potential's vibrations, or by DFT's own where those were in doubt. It's used in every method. The model with no outer waters uses the form from which that cluster was begun, which needn't be its own lowest. Except under its clusters, a species is described below as it is with no outer waters.", "outer_waters": "The learned potential searched about 250 arrangements of the outer waters on that form, and B3LYP-D4 relaxed the whole of the likeliest cluster in which the solute keeps its protons and ligands. Its vibrations are from one-sided differences of DFT's forces, less the potential's estimate of their anharmonic error. A solute X has the chemical potential of X(H₂O)₁₂, less that of (H₂O)₁₂ at a twelfth of the liquid's concentration. One minimum so stands for the liquid's many arrangements. Bound waters may come off as it relaxes, which leaves more than 12 outer ones, and those further ones are subtracted at water's own chemical potential. The solute's conformation isn't searched again among the waters, so it may keep an inner hydrogen bond that they would really open. A free ligand, or an ion with only water's ligands, usually has the mean of two or three independent searches. Any CCSD(T) value with outer waters is ωB97M-V's, plus what CCSD(T) changes in the reaction without them, in which each proton is for this counted as H₃O⁺ less H₂O. There is none if a species has another form among the waters.", "free_energies": "All methods share the terms for nuclear motion: a rigid rotor with B3LYP-D4's unscaled harmonic vibrations, from differences of its forces, with Grimme's free-rotor entropy for modes under about 100 cm⁻¹. Small imaginary wavenumbers, which waters' nearly free turns often give, count as real. The terms include the spin's multiplicity and the symmetry number, which for a complex and its clusters is that of its donors on the nearest ideal polyhedron, halved if it's chiral and its ligand isn't. A linear complex has the whole molecule's, if that is larger. Other forms, conformers and orbital degeneracy aren't counted. Solutes are at 1 mol/L, and water is the pure liquid.", "energies": "Final energies are single points by PySCF, in the def2-TZVPD basis with density fitting, in SMD's continuum of water at 25 °C, with SMD18's radii for Br and I and at least 2 Å for each metal. Elements past Kr have def2's scalar-relativistic core potentials, and there is no other relativity, no spin–orbit coupling and no counterpoise correction. The second continuum is C-PCM, with 1.2 times the van der Waals radii (1.32 Å for H, and at least 2.4 Å for metals) and no surface tensions. The values in a vacuum are on the same structures. There most ions with two or more negative charges don't bind their last electrons, which only the basis holds in. CCSD(T) is a composite estimate of its basis limit in a vacuum, with ωB97M-V's solvation energy added: Hartree–Fock in quadruple zeta, MP2's correlation extrapolated from triple and quadruple zeta (both by PySCF), and Psi4's DLPNO-CCSD(T) less its local MP2 in triple zeta, with its normal cut-offs, but for a tight one on pairs and looser ones on triples. The bases are jun-cc-pV(n+d)Z for H, B to F and Al to Cl, cc-pwCVnZ for the d block, and aug-cc-pwCVnZ less its highest diffuse shell for the heavier p block, with core potentials from Cu on. The d block's outer cores and the heavier p block's d shells are correlated, and other cores are frozen. On 14 small reactions of ours, the local approximation was 0.014 eV (0.6% of their mean size) from canonical CCSD(T) on average, and at most 0.04 eV (3%), and bound every complex a little too weakly.", "water": "With outer waters, a water molecule's chemical potential is the step from (H₂O)₁₂ to (H₂O)₁₃, by the means of about 16 searches of each. Without them, it's that of one molecule in the continuum, at 55.34 mol/L.", "properties": "Charges, spins and Wiberg's bond orders are of ωB97M-V's orbitals in SMD, in intrinsic atomic orbitals that are built on the free atoms' Hartree–Fock orbitals. The frontier levels are that calculation's too, where the lowest empty one is often a diffuse state, and the dipole is about the centre of mass.", "tests": "Of 464 species that were searched again with twice the starts, 13 came out over 14 kJ/mol lower with outer waters, which is 2.5 powers of ten in a constant, and 13 as much higher. The largest fall was 25 kJ/mol. Of 925 searches of outer waters on ions that had several, 1 ended over 25 kJ/mol above their middle one, or the lower of two. Such a stray is left out, but wouldn't be noticed in a complex with a ligand, which nearly always has only one. In 189 reactions with no outer waters, ωB97M-V/def2-QZVPPD was 2.9 kJ/mol from the main method on average (4.2% of their free energies' mean size). In 189 reactions with no outer waters, ωB97M-V by Psi4 was 0.9 kJ/mol from the main method on average (1.3% of their free energies' mean size).", "runs": "The runs below include those on rival forms, whose warnings needn't apply to the forms that are used."}, "results": [{"model": "with 12 outer waters", "equation": "[Ge(OH)₄] + C₂H₄O₂ ⇌ [Ge(C₂H₃O₂)(OH)₃(H₂O)]", "known_error": "We found too few measured constants of this sort to check it. As a rough guide, this is the check of our binding constants. Against 553 binding constants that were measured, or follow from measured constants, ωB97M-V's values with 12 outer waters were 2.5 powers of ten off on average (50% of their mean size), with a mean error of +1.8.", "scatter": "Independent searches of one solute's outer waters scatter by about 6 kJ/mol, which here is a standard deviation of about 1.3 in the value.", "log₁₀ K of exchange": {"ωB97M-V": -1.1, "PBE0-D3(BJ)": -2.4, "r²SCAN-D4": -0.6, "CCSD(T)": -2.7}, "agreement": "The 4 methods agree in sign, and span 2.1, or 191% of ωB97M-V's value. They share the structures and the model of the water, whose errors aren't in that spread."}, {"model": "with no outer waters", "equation": "[Ge(OH)₄] + C₂H₄O₂ ⇌ [Ge(C₂H₃O₂)(OH)₃(H₂O)]", "known_error": "We found too few measured constants of this sort to check it. As a rough guide, this is the check of our binding constants. Against 553 binding constants that were measured, or follow from measured constants, ωB97M-V's values with no outer waters were 9.3 powers of ten off on average (185% of their mean size), with a mean error of +9.3.", "log₁₀ K of exchange": {"ωB97M-V": -5.5, "PBE0-D3(BJ)": -5.9, "r²SCAN-D4": -4.6, "LC-ωPBE-D3(BJ)": -6.5, "CCSD(T)": -7.1}, "agreement": "The 5 methods agree in sign, and span 2.5, or 45% of ωB97M-V's value. They share the structures and the model of the water, whose errors aren't in that spread.", "in_another_continuum": {"ωB97M-V in C-PCM": -5.1}}], "free_energy's_parts_kJ_per_mol": {"ωB97M-V energy in a vacuum": -33.6, "ωB97M-V SMD solvation": 11.8, "B3LYP-D4 nuclear motion, with spin and symmetry": 53.2, "total with no outer waters": 31.4, "ωB97M-V change to the model with outer waters": -25.0, "total with 12 outer waters": 6.4}, "second_search": {"about": "The species were searched again, with twice the starts and other random numbers, and their outer waters once more. The record's other values are the first search's.", "equation": "[Ge(OH)₄] + C₂H₄O₂ ⇌ [Ge(C₂H₃O₂)(OH)₃(H₂O)]", "ωB97M-V's log₁₀ K of exchange": {"with 12 outer waters": -0.3, "with no outer waters": -5.6}, "ωB97M-V_free_energy_above_the_first_search's_form_with_no_outer_waters_kJ_per_mol": {"[Ge(OH)₄]": 0.3, "C₂H₄O₂": 0.0, "[Ge(C₂H₃O₂)(OH)₃(H₂O)]": 0.8}}, "species": [{"species": "[Ge(OH)₄]", "spin": "singlet", "coordination_number": 4, "shape": "tetrahedral", "bonds_to_the_centre": [{"donor": "OH", "B3LYP-D4_lengths_Å": [1.774, 1.774, 1.774, 1.774], "ωB97M-V_bond_orders": [0.78, 0.78, 0.78, 0.78]}], "ωB97M-V_charges_e": {"Ge": 1.8, "OH, on average": -0.45}, "most_positive_proton": {"on": "O", "ωB97M-V_charge_e": 0.421, "B3LYP-D4_bond_length_Å": 0.971}, "ωB97M-V_levels_eV": {"highest filled": -11.522, "lowest empty": 0.445}, "ωB97M-V_dipole_D": 0.01, "ωB97M-V_SMD_solvation_energy_kJ_per_mol": -80.2, "CCSD_T1_diagnostic": 0.0129, "B3LYP-D4_zero_point_energy_kJ_per_mol": 140.5, "B3LYP-D4_symmetric_stretch_of_the_bonds_to_the_centre_cm⁻¹": 674, "symmetry_number": 12, "searched": {"relaxations by the learned potential": 264, "constitutions ranked by DFT": 5, "forms that DFT began to relax": 7}, "its_clusters_with_outer_waters": [{"hydrogen_bonds_given_to_the_outer_waters": 4, "hydrogen_bonds_taken_from_them": 3, "ωB97M-V_charge_on_them_e": 0.18, "B3LYP-D4_bonds_to_the_centre_Å": {"OH": [1.765, 1.769, 1.777, 1.778]}, "ωB97M-V_chemical_potential_less_that_with_no_outer_waters_kJ_per_mol": 5.1}, {"hydrogen_bonds_given_to_the_outer_waters": 4, "hydrogen_bonds_taken_from_them": 5, "ωB97M-V_charge_on_them_e": 0.08, "B3LYP-D4_bonds_to_the_centre_Å": {"OH": [1.765, 1.768, 1.78, 1.783]}, "ωB97M-V_chemical_potential_less_that_with_no_outer_waters_kJ_per_mol": 11.3}, {"hydrogen_bonds_given_to_the_outer_waters": 4, "hydrogen_bonds_taken_from_them": 5, "ωB97M-V_charge_on_them_e": 0.08, "B3LYP-D4_bonds_to_the_centre_Å": {"OH": [1.767, 1.77, 1.775, 1.782]}, "ωB97M-V_chemical_potential_less_that_with_no_outer_waters_kJ_per_mol": 9.2}]}, {"species": "C₂H₄O₂", "spin": "singlet", "the_ligands'_movable_protons_are_on": {"carboxyl O": 1}, "most_positive_proton": {"on": "O", "ωB97M-V_charge_e": 0.427, "B3LYP-D4_bond_length_Å": 0.976}, "ωB97M-V_most_negative_donor's_charge_e": -0.61, "ωB97M-V_levels_eV": {"highest filled": -10.77, "lowest empty": 0.988}, "ωB97M-V_dipole_D": 2.73, "ωB97M-V_SMD_solvation_energy_kJ_per_mol": -27.4, "CCSD_T1_diagnostic": 0.0145, "B3LYP-D4_zero_point_energy_kJ_per_mol": 159.4, "symmetry_number": 1, "searched": {"relaxations by the learned potential": 132, "constitutions ranked by DFT": 1, "forms that DFT began to relax": 3}, "its_clusters_with_outer_waters": [{"hydrogen_bonds_given_to_the_outer_waters": 1, "hydrogen_bonds_taken_from_them": 2, "ωB97M-V_charge_on_them_e": 0.03, "ωB97M-V_chemical_potential_less_that_with_no_outer_waters_kJ_per_mol": 9.3}, {"hydrogen_bonds_given_to_the_outer_waters": 1, "hydrogen_bonds_taken_from_them": 3, "ωB97M-V_charge_on_them_e": -0.03, "ωB97M-V_chemical_potential_less_that_with_no_outer_waters_kJ_per_mol": 13.1}, {"hydrogen_bonds_given_to_the_outer_waters": 1, "hydrogen_bonds_taken_from_them": 2, "ωB97M-V_charge_on_them_e": 0.03, "ωB97M-V_chemical_potential_less_that_with_no_outer_waters_kJ_per_mol": 9.5}]}, {"species": "[Ge(C₂H₃O₂)(OH)₃(H₂O)]", "spin": "singlet", "coordination_number": 5, "shape": "trigonal bipyramidal", "opposite_each_other": ["H₂O and carboxyl O of C₂H₃O₂"], "bonds_to_the_centre": [{"donor": "carboxyl O of C₂H₃O₂", "B3LYP-D4_lengths_Å": [1.924], "ωB97M-V_bond_orders": [0.51]}, {"donor": "OH", "B3LYP-D4_lengths_Å": [1.776, 1.783, 1.786], "ωB97M-V_bond_orders": [0.78, 0.76, 0.75]}, {"donor": "H₂O", "B3LYP-D4_lengths_Å": [2.101], "ωB97M-V_bond_orders": [0.32]}], "ωB97M-V_charges_e": {"Ge": 1.74, "C₂H₃O₂": -0.54, "OH, on average": -0.47, "H₂O": 0.22}, "most_positive_proton": {"on": "O", "ωB97M-V_charge_e": 0.447, "B3LYP-D4_bond_length_Å": 0.973}, "ωB97M-V_levels_eV": {"highest filled": -10.573, "lowest empty": 0.555}, "ωB97M-V_dipole_D": 4.89, "ωB97M-V_SMD_solvation_energy_kJ_per_mol": -95.8, "CCSD_T1_diagnostic": 0.0137, "B3LYP-D4_zero_point_energy_kJ_per_mol": 310.0, "symmetry_number": 3, "searched": {"relaxations by the learned potential": 528, "constitutions ranked by DFT": 24, "forms that DFT began to relax": 16}, "other_forms": [{"form": "[Ge(C₂H₃O₂)(OH)₃]", "spin": "singlet", "shape": "tetrahedral", "donors": {"carboxyl O of C₂H₃O₂": 1, "OH": 3}, "free_energy_above_it_with_no_outer_waters_kJ_per_mol": {"ωB97M-V": -17.0, "PBE0-D3(BJ)": -17.8, "r²SCAN-D4": -11.4, "LC-ωPBE-D3(BJ)": -21.3}}, {"form": "[Ge(C₂H₄O₂)(OH)₄]", "spin": "singlet", "shape": "trigonal bipyramidal", "donors": {"carboxyl O of C₂H₄O₂": 1, "OH": 4}, "the_ligands'_movable_protons_are_on": {"carboxyl O": 1}, "free_energy_above_it_with_no_outer_waters_kJ_per_mol": {"ωB97M-V": 0.5, "PBE0-D3(BJ)": 0.5, "r²SCAN-D4": 0.8, "LC-ωPBE-D3(BJ)": 0.6}}], "B3LYP-D4_harmonic_wavenumbers_cm⁻¹": "37 64 78 112 144 160 187 223 248 250 262 268 289 300 309 348 541 555 603 649 678 678 696 711 732 946 959 974 1024 1046 1181 1317 1384 1410 1421 1592 1643 3048 3130 3172 3381 3726 3775 3781 3797", "B3LYP-D4_atoms_Å": "Ge 0.000 0.000 0.000; O 2.642 1.359 -1.272; C 2.356 1.736 -0.129; C 3.182 2.746 0.620; O 1.314 1.299 0.536; H 4.046 3.063 0.024; H 3.518 2.308 1.572; H 2.553 3.616 0.864; O 0.421 -1.158 1.293; O -1.517 -1.358 -0.518; O -1.380 1.091 0.296; O 0.566 -0.305 -1.655; H -1.190 -2.219 -0.833; H -1.063 1.947 0.626; H 1.179 -0.830 1.805; H -2.152 -1.556 0.193; H 1.392 0.227 -1.770", "forms_compared_with_outer_waters": {"about": "Each is from its own search, and as DFT left it. Their free energies are by ωB97M-V and the learned potential's vibrations, and are unsure by about 10 kJ/mol. ", "forms": [{"form": "[Ge(C₂H₃O₂)(OH)₃(H₂O)]", "spin": "singlet", "shape": "trigonal bipyramidal", "donors": {"carboxyl O of C₂H₃O₂": 1, "OH": 3, "H₂O": 1}, "free_energy_kJ_per_mol": 0}, {"form": "[Ge(C₂H₃O₂)(OH)₃]", "spin": "singlet", "shape": "tetrahedral", "donors": {"carboxyl O of C₂H₃O₂": 1, "OH": 3}, "free_energy_kJ_per_mol": 4}]}, "its_clusters_with_outer_waters": [{"hydrogen_bonds_given_to_the_outer_waters": 4, "hydrogen_bonds_taken_from_them": 5, "ωB97M-V_charge_on_them_e": 0.08, "B3LYP-D4_bonds_to_the_centre_Å": {"carboxyl O of C₂H₃O₂": [1.993], "OH": [1.784, 1.787, 1.788], "H₂O": [1.973]}, "ωB97M-V_chemical_potential_less_that_with_no_outer_waters_kJ_per_mol": -5.8}], "the_first_cluster's_B3LYP-D4_atoms_Å": "Ge 0.000 0.000 0.000; O 2.719 1.030 -1.522; C 2.406 1.694 -0.521; C 3.290 2.784 0.020; O 1.300 1.503 0.145; H 4.145 2.962 -0.643; H 3.648 2.482 1.017; H 2.708 3.709 0.147; O 0.745 -0.780 1.427; O -1.337 -1.448 -0.108; O -1.368 1.108 0.283; O 0.524 -0.448 -1.649; H -0.984 -2.362 -0.323; H -1.085 2.045 0.417; H 1.684 -0.499 1.629; H -1.955 -1.574 0.697; H 1.371 0.039 -1.826; O -0.423 -3.900 -0.633; H -1.108 -4.531 -0.901; H 0.123 -3.714 -1.442; O 3.498 -3.147 2.487; H 3.448 -3.103 3.470; H 2.587 -3.385 2.208; O 3.243 -0.374 2.252; H 3.440 -1.342 2.267; H 3.011 -0.174 3.185; O 0.769 -3.457 1.842; H 0.408 -3.831 1.010; H 0.746 -2.482 1.672; O -2.572 0.766 2.810; H -2.177 0.949 1.929; H -1.808 0.458 3.345; O -1.218 -3.127 3.676; H -1.421 -3.898 4.226; H -0.492 -3.403 3.059; O 3.317 -2.727 5.233; H 2.666 -3.283 5.687; H 2.909 -1.829 5.200; O -0.295 -0.482 3.947; H 0.038 -0.539 3.018; H -0.644 -1.385 4.104; O -2.914 -1.825 1.909; H -2.952 -0.920 2.301; H -2.396 -2.352 2.562; O -0.383 3.644 0.797; H 0.460 3.151 0.758; H -0.501 3.866 1.734; O 1.077 -2.942 -2.636; H 0.868 -2.027 -2.325; H 0.695 -3.001 -3.525; O 2.252 -0.209 4.886; H 2.334 0.484 5.558; H 1.287 -0.268 4.663"}], "run_times": ["a search by a learned potential (OrbMol-v2, with a cheap continuum), with single points by B3LYP-D4 in C-PCM water in PySCF, 4 runs (3 to 20 atoms): 18 to 137 s each on 8 vCPUs (AMD EPYC, Intel Xeon).", "relaxation of the likeliest forms by B3LYP-D4 in C-PCM water, in PySCF, 7 runs (3 to 12 atoms): 17 to 242 s each on 4 vCPUs (AMD EPYC).", "a search by a learned potential (OrbMol-v2, with a cheap continuum), with single points and forces by B3LYP-D4 in C-PCM water in PySCF, 3 runs (15 to 20 atoms): 105 to 376 s each on 8 vCPUs (AMD EPYC, Intel Xeon).", "vibrations by B3LYP-D4 in C-PCM water, in PySCF, 5 runs (3 to 9 atoms): 5 to 108 s each on 4 vCPUs (AMD EPYC).", "def2-TZVPD single points in PySCF, in four functionals in SMD water, and in ωB97M-V also in C-PCM and a vacuum, 27 runs (3 to 20 atoms): 11 to 596 s each on 4 vCPUs (AMD EPYC, Intel Xeon).", "a search for forms with more bound waters by a learned potential (OrbMol-v2, with a cheap continuum), with single points by B3LYP-D4 in C-PCM water in PySCF, 4 runs (15 to 20 atoms): 35 to 59 s each on 8 vCPUs (AMD EPYC, Intel Xeon).", "a search of outer waters by a learned potential (OrbMol-v2, with a cheap continuum), 12 runs (44 to 53 atoms): 474 to 1,118 s each on 32 vCPUs (AMD EPYC, Intel Xeon).", "relaxation with outer waters by B3LYP-D4 in C-PCM water, in PySCF, 12 runs (44 to 53 atoms): 288 to 1,141 s each on 16 vCPUs (AMD EPYC, Intel Xeon).", "vibrations with outer waters by B3LYP-D4 in C-PCM water, in PySCF, 12 runs (44 to 53 atoms): 1,123 to 2,184 s each on 32 vCPUs (AMD EPYC, Intel Xeon).", "def2-TZVPD single points in PySCF, in three functionals in SMD water, 8 runs (45 to 53 atoms): 527 to 1,460 s each on 16 vCPUs (AMD EPYC, Intel Xeon).", "def2-TZVPD single points in PySCF, in three functionals in SMD water, 4 runs (44 atoms): 917 to 1,484 s each on 8 vCPUs (AMD EPYC, Intel Xeon).", "relaxation of the likeliest forms by B3LYP-D4 in C-PCM water, in PySCF, 6 runs (17 to 20 atoms): 82 to 505 s each on 8 vCPUs (AMD EPYC, Intel Xeon).", "vibrations by B3LYP-D4 in C-PCM water, in PySCF, 5 runs (14 to 17 atoms): 122 to 268 s each on 16 vCPUs (AMD EPYC, Intel Xeon).", "a search by a learned potential (OrbMol-v2, with a cheap continuum), with single points by B3LYP-D4 in C-PCM water in PySCF, 3 runs (8 to 17 atoms): 58 to 241 s each on 16 vCPUs (AMD EPYC, Intel Xeon).", "a search by a learned potential (OrbMol-v2, with a cheap continuum), with single points and forces by B3LYP-D4 in C-PCM water in PySCF, 3 runs (15 to 20 atoms): 93 to 342 s each on 16 vCPUs (AMD EPYC, Intel Xeon)."]}